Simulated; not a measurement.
{"formula": "HfO2", "crystal": "monoclinic HfO2", "space_group": "P2_1/c", "property": "how much a point defect lowers the lattice thermal conductivity", "of": {"defect": "Nb on Hf's site", "site": "4e (0.2237, 0.0417, 0.2922)", "charge": 1, "unpaired_electrons": 0, "guest's_distance_from_that_site_in_r²SCAN_Å": 0.04, "masses_amu": {"Nb": 92.9, "Hf": 178.5}, "1e20_per_cm3_as_percent_of_the_atoms": 0.11}, "series": ["Defects on Hf's site in monoclinic HfO2, at a charge of +1, as scatterers of heat", "Nb on Hf's site in monoclinic HfO2, at each charge, as a scatterer of heat", "Nb on Hf's site in different crystals, at a charge of +1, as a scatterer of heat"], "method": {"programs": "VASP 6.6.1 for the forces, phono3py 4.13 for three-phonon scattering and the Boltzmann equation, FourPhonon 1.3 for four-phonon scattering, and our own scripts for the sum over the three lowest branches, isotope scattering (by Tamura's formula), relaxations, force constants and T-matrix", "steps": ["The defect's spin and starting structure were taken from a separate search of ours in VASP, among several structures. By that search's energies in r²SCAN, set against HSE06's band edges, this is its stable charge for Fermi levels from 0 to 3.78 eV above the valence-band top, in a gap of 5.68 eV.", "It was relaxed in r²SCAN in supercells of 72 and 144 sites, and from r²SCAN's structure in HSE06 and in PBEsol in 72, each at that method's own lattice constants, in a uniform background charge. Its distances and stretching constants are given for the large supercell in r²SCAN, and for the small one in the other two.", "In each of those, force constants were calculated for the guest and its first neighbours, and for any far-moved or spin-bearing atoms and their neighbours, by moves of ±0.02 Å, with symmetry used for equivalent atoms. In r²SCAN's small supercell that was done for the nearest 14 atoms, out to about the second neighbours, and every method takes the outer ones' part from there. HSE06 and PBEsol take the change from the small supercell to the large one from r²SCAN. Further out, to about 9 Å, the change in the force constants comes from the defect's strain and the pure crystal's third-order constants.", "Each phonon's rate of scattering is the T-matrix's, which holds to all orders for one defect in an endless crystal (after Mingo and others, 2010). It's averaged over the defect's orientations, multiplied by the concentration, and added to the phonon's other rates. A rate that is given for a frequency is a weighted mean over the phonons within about 12% of it, each scaled to it as the fourth power (or within about 20% and as the square, for the pure crystal's). So near a sharp resonance it can be far from the rate at that very frequency. Mass and bonds interfere, so their separate parts don't add up to the whole. A resonance here is a frequency at which one scattering channel's phase shift rises through an odd multiple of π/2, where that channel scatters as strongly as it can. It may be sharp or very broad, and is counted only if the shift goes on by at least 0.1π before it falls back. The shifts are found with the crystal's spectrum smoothed over about 0.2% of its highest frequency, so a resonance that needs a sharper feature of that spectrum, such as a flat band's edge, isn't counted. In 200 tests on coarser grids of frequencies and wavevectors, 96% gave the same result within 3%. In the others the lowest resonance moved by up to 60%, or was found on only one grid.", "The pure crystal was relaxed in each method, at 0 K and with no thermal expansion. HSE06's was relaxed in r²SCAN with the hybrid's change in the forces and stress added, as found in a supercell of 72 atoms.", "Its harmonic force constants come from moving each atom by ±0.02 Å, in r²SCAN in a supercell of 144 atoms. HSE06's and PBEsol's are those, plus the method's own difference from r²SCAN in 72 atoms. Each supercell has one k-point, away from Γ, and a cutoff of 420 eV. The dipoles' long-range part has VASP's Born charges in PBEsol, and the electronic permittivity in r²SCAN from our DFT code. It's multiplied by 1.03 in HSE06 and 0.92 in PBEsol, as fitted to their distant force constants.", "Its third- and fourth-order constants were fitted to the forces in small, randomly shaken supercells, in r²SCAN and in PBEsol. HSE06 has no fit of its own. It takes r²SCAN's, with the third order multiplied by 1.02, the ratio of the two methods' cubic forces in one shaken supercell.", "The conductivity is the lattice's alone, with three-phonon, four-phonon and natural isotope scattering, and is a mean over directions unless one is named. Relaxation times were summed over a mesh of 2,197 wavevectors, except in the three lowest branches, which our own script summed over 6,000 distinct ones that crowd towards Γ. There the three- and four-phonon rates are interpolated, with the three-phonon ones near Γ calculated on meshes two and four times as fine. For longer waves than were calculated, both are taken to fall as the square of the frequency. What the full solution of the Boltzmann equation adds to the relaxation times' result was taken from a mesh of 125 wavevectors, and the tunnelling between branches was added."], "known_error": "This method missed our pass mark against measurements at 300 K. For 11 impurities that give few free carriers, r²SCAN's added thermal resistivity is typically off by a factor of 1.6, either way, where the mark was 1.5. The worst three are off by 2.5 to 3, and the conductivity itself typically by 22%. Of 21 pairs of their samples that differ clearly, 15 are in the right order. A twelfth impurity gave no result. No oxide is in that check. It's much worse for dopants that give free carriers. For five in Si, 3C-SiC and GaN, the measured added resistivity is typically four times r²SCAN's, and can be far more, probably because the carriers' own scattering is left out. So these values aren't those of a crystal with that many free carriers. The change in the force constants is cut off beyond the nearest atoms, in every method alike. Against r²SCAN's own forces for a frozen sound wave, on ten dopants, that put the bonds' part of the scattering off by about 10% in the middle of the acoustic band, and by a typical factor of 1.5 (2.7 at worst) at the lowest frequencies tested, either way. Against published calculations of 12 defects, r²SCAN's added resistivity is within 40% for nine. For three shallow dopants it's about two to four times smaller than theirs, which we haven't explained."}, "results": {"r²SCAN": {"mean_conductivity_at_300_K_without_free_carriers_W_per_m_K": {"pure": 13.1, "1e17 per cm³": 13.1, "1e18 per cm³": 13.1, "1e19 per cm³": 13.0, "1e20 per cm³": 12.5, "1e21 per cm³": 9.68}, "defects_per_cm3_that_lower_it_by": {"a tenth": 2.5e+20, "half": "over 1e21"}, "with_1e20_defects_per_cm3": {"fall_at_300_K_percent": 4.6, "added_thermal_resistivity_at_300_K_m_K_per_kW": 3.7, "conductivity_at_300_K_with_part_of_the_scattering_W_per_m_K": {"the change of mass alone": 12.6, "the change of the bonds alone": 12.7}, "other_conductivities_W_per_m_K": {"along a, at 300 K": {"pure": 13.1, "with_defects": 12.5}, "along b, at 300 K": {"pure": 14.9, "with_defects": 14.2}, "across a and b, at 300 K": {"pure": 11.2, "with_defects": 10.7}, "at 200 K": {"pure": 21.7, "with_defects": 20.0}, "at 400 K": {"pure": 9.51, "with_defects": 9.22}, "at 600 K": {"pure": 6.32, "with_defects": 6.2}, "with boundaries that limit free paths to 20 nm, at 300 K": {"pure": 5.41, "with_defects": 5.17}, "with boundaries that limit free paths to 100 nm, at 300 K": {"pure": 8.42, "with_defects": 7.98}, "with boundaries that limit free paths to 1000 nm, at 300 K": {"pure": 11.4, "with_defects": 10.8}}, "below_which_half_of_the_heat_is_carried_by_relaxation_times_at_300_K": {"frequency_THz": {"pure": 2.3}, "free_path_nm": {"pure": 41}}, "mean_scattering_rates_of_phonons_at_300_K_per_ns": {"1.5 THz": {"by_the_defects": 0.51, "by_their_mass_alone": 0.26, "by_their_bonds_alone": 0.27, "in_the_pure_crystal": 40}, "2 THz": {"by_the_defects": 1.6, "by_their_mass_alone": 0.88, "by_their_bonds_alone": 1.0, "in_the_pure_crystal": 61}, "3 THz": {"by_the_defects": 8.3, "by_their_mass_alone": 6.1, "by_their_bonds_alone": 7.3, "in_the_pure_crystal": 120}, "4 THz": {"by_the_defects": 24, "by_their_mass_alone": 24, "by_their_bonds_alone": 13, "in_the_pure_crystal": 180}, "6 THz": {"by_the_defects": 47, "by_their_mass_alone": 38, "by_their_bonds_alone": 18, "in_the_pure_crystal": 330}, "8 THz": {"by_the_defects": 82, "by_their_mass_alone": 51, "by_their_bonds_alone": 28, "in_the_pure_crystal": 670}}}, "lowest_resonance": {"frequency_THz": 6.4}, "the_guest's_neighbours": [{"to": "1 O", "distance_Å": 1.93, "stretching_constant_eV_per_Å2": 10.8}, {"to": "1 O", "distance_Å": 1.96, "stretching_constant_eV_per_Å2": 7.8}, {"to": "1 O", "distance_Å": 2.06, "stretching_constant_eV_per_Å2": 4.5}, {"to": "1 O", "distance_Å": 2.07, "stretching_constant_eV_per_Å2": 3.8}, {"to": "1 O", "distance_Å": 2.08, "stretching_constant_eV_per_Å2": 4.2}, {"to": "1 O", "distance_Å": 2.19, "stretching_constant_eV_per_Å2": 1.2}, {"to": "1 O"}], "Hf's_neighbours_in_the_pure_crystal": [{"to": "1 O", "distance_Å": 2.03, "stretching_constant_eV_per_Å2": 7.6}, {"to": "1 O", "distance_Å": 2.04, "stretching_constant_eV_per_Å2": 6.7}, {"to": "2 O", "distance_Å": 2.13, "stretching_constant_eV_per_Å2": 4.0}, {"to": "1 O", "distance_Å": 2.15, "stretching_constant_eV_per_Å2": 3.6}, {"to": "1 O", "stretching_constant_eV_per_Å2": 0.2}, {"to": "1 O", "distance_Å": 2.24, "stretching_constant_eV_per_Å2": 1.1}], "principal_stiffnesses_against_moving_that_atom_alone_eV_per_Å2": {"Nb": [28.1, 28.6, 30.0], "Hf in the pure crystal": [23.6, 24.7, 25.1]}}, "HSE06": {"mean_conductivity_at_300_K_without_free_carriers_W_per_m_K": {"pure": 13.0, "1e17 per cm³": 13.0, "1e18 per cm³": 13.0, "1e19 per cm³": 13.0, "1e20 per cm³": 12.4, "1e21 per cm³": 9.59}, "defects_per_cm3_that_lower_it_by": {"a tenth": 2.4e+20, "half": "over 1e21"}, "with_1e20_defects_per_cm3": {"fall_at_300_K_percent": 4.7, "added_thermal_resistivity_at_300_K_m_K_per_kW": 3.8, "conductivity_at_300_K_with_part_of_the_scattering_W_per_m_K": {"the change of mass alone": 12.6, "the change of the bonds alone": 12.7}, "other_conductivities_W_per_m_K": {"along a, at 300 K": {"pure": 13.2, "with_defects": 12.6}, "along b, at 300 K": {"pure": 14.6, "with_defects": 13.9}, "across a and b, at 300 K": {"pure": 11.4, "with_defects": 10.8}, "at 200 K": {"pure": 21.7, "with_defects": 19.9}, "at 400 K": {"pure": 9.49, "with_defects": 9.19}, "at 600 K": {"pure": 6.31, "with_defects": 6.2}, "with boundaries that limit free paths to 20 nm, at 300 K": {"pure": 5.4, "with_defects": 5.15}, "with boundaries that limit free paths to 100 nm, at 300 K": {"pure": 8.4, "with_defects": 7.94}, "with boundaries that limit free paths to 1000 nm, at 300 K": {"pure": 11.3, "with_defects": 10.7}}, "below_which_half_of_the_heat_is_carried_by_relaxation_times_at_300_K": {"frequency_THz": {"pure": 2.3}, "free_path_nm": {"pure": 41}}, "mean_scattering_rates_of_phonons_at_300_K_per_ns": {"1.5 THz": {"by_the_defects": 0.52, "by_their_mass_alone": 0.26, "by_their_bonds_alone": 0.29, "in_the_pure_crystal": 40}, "2 THz": {"by_the_defects": 1.6, "by_their_mass_alone": 0.85, "by_their_bonds_alone": 1.1, "in_the_pure_crystal": 61}, "3 THz": {"by_the_defects": 8.8, "by_their_mass_alone": 6.1, "by_their_bonds_alone": 8.5, "in_the_pure_crystal": 120}, "4 THz": {"by_the_defects": 25, "by_their_mass_alone": 24, "by_their_bonds_alone": 15, "in_the_pure_crystal": 190}, "6 THz": {"by_the_defects": 47, "by_their_mass_alone": 37, "by_their_bonds_alone": 20, "in_the_pure_crystal": 330}, "8 THz": {"by_the_defects": 85, "by_their_mass_alone": 49, "by_their_bonds_alone": 33, "in_the_pure_crystal": 670}}}, "lowest_resonance": {"frequency_THz": 6.4}, "the_guest's_neighbours": [{"to": "1 O", "distance_Å": 1.92, "stretching_constant_eV_per_Å2": 10.9}, {"to": "1 O", "distance_Å": 1.95, "stretching_constant_eV_per_Å2": 7.2}, {"to": "2 O", "distance_Å": 2.05, "stretching_constant_eV_per_Å2": 4.1}, {"to": "1 O", "distance_Å": 2.07, "stretching_constant_eV_per_Å2": 4.0}, {"to": "1 O", "distance_Å": 2.18, "stretching_constant_eV_per_Å2": 0.8}, {"to": "1 O"}], "Hf's_neighbours_in_the_pure_crystal": [{"to": "1 O", "distance_Å": 2.03, "stretching_constant_eV_per_Å2": 7.2}, {"to": "1 O", "distance_Å": 2.04, "stretching_constant_eV_per_Å2": 6.5}, {"to": "2 O", "distance_Å": 2.12, "stretching_constant_eV_per_Å2": 4.0}, {"to": "1 O", "distance_Å": 2.15, "stretching_constant_eV_per_Å2": 3.6}, {"to": "1 O", "stretching_constant_eV_per_Å2": -0.2}, {"to": "1 O", "stretching_constant_eV_per_Å2": 1.0}], "principal_stiffnesses_against_moving_that_atom_alone_eV_per_Å2": {"Nb": [29.1, 29.4, 30.8], "Hf in the pure crystal": [24.0, 25.2, 25.5]}}, "PBEsol": {"mean_conductivity_at_300_K_without_free_carriers_W_per_m_K": {"pure": 13.2, "1e17 per cm³": 13.2, "1e18 per cm³": 13.2, "1e19 per cm³": 13.1, "1e20 per cm³": 12.6, "1e21 per cm³": 9.75}, "defects_per_cm3_that_lower_it_by": {"a tenth": 2.5e+20, "half": "over 1e21"}, "with_1e20_defects_per_cm3": {"fall_at_300_K_percent": 4.6, "added_thermal_resistivity_at_300_K_m_K_per_kW": 3.7, "conductivity_at_300_K_with_part_of_the_scattering_W_per_m_K": {"the change of mass alone": 12.8, "the change of the bonds alone": 12.9}, "other_conductivities_W_per_m_K": {"along a, at 300 K": {"pure": 13.0, "with_defects": 12.4}, "along b, at 300 K": {"pure": 15.4, "with_defects": 14.7}, "across a and b, at 300 K": {"pure": 11.3, "with_defects": 10.8}, "at 200 K": {"pure": 22.2, "with_defects": 20.4}, "at 400 K": {"pure": 9.56, "with_defects": 9.26}, "at 600 K": {"pure": 6.33, "with_defects": 6.22}, "with boundaries that limit free paths to 20 nm, at 300 K": {"pure": 5.37, "with_defects": 5.12}, "with boundaries that limit free paths to 100 nm, at 300 K": {"pure": 8.44, "with_defects": 7.99}, "with boundaries that limit free paths to 1000 nm, at 300 K": {"pure": 11.4, "with_defects": 10.8}}, "below_which_half_of_the_heat_is_carried_by_relaxation_times_at_300_K": {"frequency_THz": {"pure": 2.3}, "free_path_nm": {"pure": 42}}, "mean_scattering_rates_of_phonons_at_300_K_per_ns": {"1.5 THz": {"by_the_defects": 0.53, "by_their_mass_alone": 0.28, "by_their_bonds_alone": 0.28, "in_the_pure_crystal": 40}, "2 THz": {"by_the_defects": 1.7, "by_their_mass_alone": 0.92, "by_their_bonds_alone": 1.1, "in_the_pure_crystal": 60}, "3 THz": {"by_the_defects": 8.4, "by_their_mass_alone": 6.1, "by_their_bonds_alone": 7.1, "in_the_pure_crystal": 120}, "4 THz": {"by_the_defects": 24, "by_their_mass_alone": 25, "by_their_bonds_alone": 13, "in_the_pure_crystal": 180}, "6 THz": {"by_the_defects": 49, "by_their_mass_alone": 39, "by_their_bonds_alone": 18, "in_the_pure_crystal": 320}, "8 THz": {"by_the_defects": 77, "by_their_mass_alone": 46, "by_their_bonds_alone": 29, "in_the_pure_crystal": 670}}}, "lowest_resonance": {"frequency_THz": 6.3}, "the_guest's_neighbours": [{"to": "1 O", "distance_Å": 1.93, "stretching_constant_eV_per_Å2": 10.2}, {"to": "1 O", "distance_Å": 1.95, "stretching_constant_eV_per_Å2": 7.6}, {"to": "2 O", "distance_Å": 2.06, "stretching_constant_eV_per_Å2": 4.2}, {"to": "1 O", "distance_Å": 2.09, "stretching_constant_eV_per_Å2": 3.7}, {"to": "1 O", "distance_Å": 2.17, "stretching_constant_eV_per_Å2": 1.7}, {"to": "1 O"}], "Hf's_neighbours_in_the_pure_crystal": [{"to": "1 O", "distance_Å": 2.03, "stretching_constant_eV_per_Å2": 7.2}, {"to": "1 O", "distance_Å": 2.04, "stretching_constant_eV_per_Å2": 6.7}, {"to": "2 O", "distance_Å": 2.13, "stretching_constant_eV_per_Å2": 4.1}, {"to": "1 O", "distance_Å": 2.15, "stretching_constant_eV_per_Å2": 3.5}, {"to": "1 O", "stretching_constant_eV_per_Å2": 0.3}, {"to": "1 O", "stretching_constant_eV_per_Å2": 1.7}], "principal_stiffnesses_against_moving_that_atom_alone_eV_per_Å2": {"Nb": [27.1, 27.5, 29.2], "Hf in the pure crystal": [23.0, 24.4, 24.5]}}}, "structure": {"host": {"cell_in_Å": {"r²SCAN": {"a": 5.09, "b": 5.158, "c": 5.266, "β": 99.473}, "HSE06": {"a": 5.091, "b": 5.147, "c": 5.263, "β": 99.523}, "PBEsol": {"a": 5.075, "b": 5.156, "c": 5.243, "β": 99.625}}, "sites_in_r²SCAN": [["Hf", "4e", 0.2237, 0.0417, 0.2922], ["O", "4e", 0.0523, 0.7422, 0.5209], ["O", "4e", 0.4295, 0.1655, 0.6568]], "starting_structure": "a measured one from the Crystallography Open Database"}, "the_guest's_place_in_r²SCAN_as_fractions_of_the_cell": [0.227, 0.047, 0.289], "nearby_atoms_in_r²SCAN_in_Å_from_the_guest_with_x_along_a_and_y_in_the_plane_of_a_and_b": [["Nb", 0.0, 0.0, 0.0], ["O", 1.12, 1.43, -0.65], ["O", 1.62, -1.06, 0.25], ["O", -0.62, -1.43, -1.33], ["O", 0.69, 0.59, 1.86], ["O", -1.53, 1.06, 0.94], ["O", -1.13, 1.0, -1.59], ["O", -1.06, -1.55, 1.2], ["Hf", 2.44, -0.45, 2.19], ["Hf", 0.4, 2.14, -2.6], ["Hf", -0.45, 2.14, 2.62], ["Hf", -2.24, 2.57, -0.43], ["Hf", -2.22, -2.6, -0.4], ["Hf", -2.66, -0.46, 2.18]]}, "notes": {"on all the methods": ["These values are for this defect alone, spread at random, with no clusters or precipitates. The higher concentrations may be far more than the crystal can dissolve.", "A charged defect comes with free carriers or with other defects that balance its charge, and their own scattering is left out, as is any heat that carriers conduct. For a shallow dopant, the free carriers can scatter more than the dopant does.", "The charge's pull on the ions is included only within the supercell. In 16 tests in r²SCAN, carrying it on to 11 Å by Coulomb's law typically raised the added resistivity by about 10% (from −4 to +21%), so it's probably a little low here, unless other charges screen that pull. The rates at the lowest frequencies typically rose by half, and at most nearly threefold, while some others fell. In 56 more tests it moved the lowest resonance by over 10% in about a tenth, and at most by a factor of two.", "Spin–orbit coupling is left out.", "In r²SCAN, the added resistivity at 1e20 per cm³ changes by 0.7% without the finest mesh of wavevectors, by relaxation times, and by 2.8% if the second neighbours' own force constants come from the strain alone.", "One of the pure crystal's shear moduli can be found from its long waves in two ways, which elasticity requires to agree. As speeds of sound, they differ by 9% in r²SCAN, probably from errors in the supercell's most distant force constants. ", "The fit of r²SCAN's third-order constants leaves 9.4% of the cubic forces unexplained, against 3 to 6% in most of our crystals, so the pure crystal's scattering is less sure.", "The pure crystal's own force constants and scattering rates were calculated once beforehand, in 731 core-hours, which the runs below leave out.", "VASP prints its BRMIX warning once in a charged cell's first, rough run, since that starts from neutral atoms' density. That one is harmless."]}, "run_times": ["r²SCAN relaxation in VASP (72 atoms): 922 s on 16 vCPUs (AMD EPYC).", "r²SCAN force constants in VASP, 3 runs (72 atoms): 1,594 to 1,933 s each on 16 vCPUs (AMD EPYC, Intel Xeon).", "the change in the force constants, and the supercell's stability, 4 runs: 1 to 2 s each on 4 vCPUs (AMD EPYC, Intel Xeon).", "r²SCAN relaxation in VASP (144 atoms): 1,255 s on 32 vCPUs (AMD EPYC).", "r²SCAN force constants in VASP, 4 runs (144 atoms): 2,425 to 3,984 s each on 32 vCPUs (AMD EPYC).", "the T-matrix, and the Boltzmann equation in phono3py, 3 runs: 207 to 241 s each on 16 vCPUs (AMD EPYC, Intel Xeon).", "the scattering's phase shifts, for any resonances, 3 runs: 62 to 78 s each on 16 vCPUs (AMD EPYC).", "HSE06 relaxation in VASP (72 atoms): 1,377 s on 16 vCPUs (Intel Xeon).", "HSE06 force constants in VASP, 8 runs (72 atoms): 1,944 to 2,706 s each on 16 vCPUs (AMD EPYC, Intel Xeon).", "PBEsol relaxation in VASP (72 atoms): 174 s on 16 vCPUs (Intel Xeon).", "PBEsol force constants in VASP (72 atoms): 1,984 s on 16 vCPUs (AMD EPYC)."]}